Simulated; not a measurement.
{"formula": "Cs2Cu3ZrF12", "space_group": "R-3m", "property": "relaxed structure and formation energy", "method": {"name": "r²SCAN", "program": "dft", "known_error": "On oxides and halides in our tests, it missed measured formation enthalpies by 0.07 eV per atom and volumes by 1% on average. Its competing phases and elements may have used any of our builds. Put on one zero, their energies agreed within 0.13 meV per atom in nine of ten, but about one magnetic run in fifty ended in another state."}, "notes": ["The hull is built from a list of measured and predicted phases of these elements, in the same method. Most of those were relaxed by a learned potential and then loosely by DFT, which in a few left the potential's cell as it was.", "In our tests the cohesive energies of 22 transition metals missed by 0.4 eV per atom on average, and a compound carries its elements' errors in proportion.", "A label such as F1 counts that element's sites, in the structure's order.", "The formation energy is relative to bcc Cs, fcc Cu, ω-Zr (lower in r²SCAN than its usual form) and F₂ molecules.", "r²SCAN can choose the wrong magnetic order, or give one to a crystal that really has none."], "caution": "Some of these results are doubtful; see the notes after them.", "structure": {"cell": {"a": 7.138, "c": 20.57}, "sites": [["Cs", "6c", 0, 0, 0.396], ["Cu", "9d", 0.5, 0, 0.5], ["Zr", "3a", 0, 0, 0], ["F", "18h", 0.1299, 0.8701, 0.18], ["F", "18h", 0.1357, 0.8643, 0.9457]], "relaxed_in": "r²SCAN", "before_relaxation": {"source": "a measured one from the Crystallography Open Database", "space_group": "R-3m", "cell": {"a": 7.156, "c": 20.447}, "sites": [["Cs", "6c", 0, 0, 0.3963], ["Cu", "9d", 0.5, 0, 0.5], ["Zr", "3a", 0, 0, 0], ["F", "18h", 0.1285, 0.8715, 0.1791], ["F", "18h", 0.1352, 0.8648, 0.9457]]}}, "values": {"formation_energy_eV_per_atom": -2.762, "energy_above_hull_meV_per_atom": 3, "cohesive_energy_eV_per_atom": 4.39, "band_gap_eV": 1.27, "gap_is_direct": true, "least_direct_gap_eV": 1.27, "density_g_per_cm3": 4.26, "volume_Å3_per_atom": 16.81, "magnetic_order": "ferrimagnetic", "kind_of_order_is_decided_in_this_method": false, "net_moment_μB_per_formula_unit": 1.0, "dimensions_of_bonding": 3, "is_polar": false, "nearest_neighbours_Å": {"Cu–F": 1.89, "Zr–F": 2.02, "Cs–F": 3.13}, "neighbours": {"Cs": "15 F at 3.13 to 3.59 Å", "Cu": "6 F (4 at 1.89 and 2 at 2.34 Å) [CuF₆ octahedron, uneven bonds, angles 86 to 94°]", "Zr": "6 F at 2.02 Å [ZrF₆ octahedron]", "F1": "2 Cu at 1.89 Å (141° apart) and 2 Cs at 3.13 and 3.49 Å", "F2": "1 Zr at 2.02 Å, 1 Cu at 2.34 Å (Zr–F–Cu 133°) and 3 Cs (1 at 3.43 and 2 at 3.59 Å)"}, "shortest_distances_of_other_pairs_Å": {"Cu–Cu": 3.57, "Cu–Zr": 4.0}, "lowest_mixture_of_other_formulas": [{"formula": "CsCu2F5", "space_group": "P2_1/c", "share_of_atoms": 0.444, "formation_energy_eV_per_atom": -2.166}, {"formula": "CsZrF5", "space_group": "Cmce", "share_of_atoms": 0.389, "formation_energy_eV_per_atom": -3.848, "structure_is_by_analogy": true}, {"formula": "CuF2", "space_group": "P2_1/c", "share_of_atoms": 0.167, "formation_energy_eV_per_atom": -1.833, "structure_is_from": "the Materials Project"}], "energy_above_that_mixture_meV_per_atom": 3}, "measured": ["Measured at 292 K: a = 7.156 Å and c = 20.447 Å (Reisinger et al., Chemistry of Materials, 2011; COD 4000811). The relaxed volume is 0.1% larger. In the measured cell, the relaxed fractional coordinates put every atom within 0.03 Å of its measured place.", "Measured: volume 16.79 Å³/atom (292 K, diffraction)."], "notes_on_the_results": {"notes": ["A learned potential took the relaxation's first steps, and DFT finished it. Its relaxation looked for no distortion of lower symmetry, except any that an order of spins or orbitals brings. A separate calculation of its harmonic phonons, in the same method, gave an imaginary mode. That may mean that the crystal would distort at 0 K, but in a metal or a magnet it can also be only an error of that calculation. These values are for the structure as given.", "Through its 6 F, Cu shares corners with 4 Cu (Cu–F–Cu 141°) and 2 Zr. Through its 6 F, Zr shares corners with 6 Cu. That count leaves out Cs.", "Another structure of this formula, a measured one (COD 4000810) in space group P2_1/m, lies 3 meV per atom below the crystal, which counts as a tie, and its volume is about 6% smaller.", "The relaxed crystal is itself among the listed phases, one from the Materials Project, and the Materials Project or the COD lists a sample in its space group.", "The magnetic order is undecided, since the lowest states are too close to rank with confidence.", "The gap depends on the order: in r²SCAN and on the same k-points, another state, with opposed spins and no net moment, has a gap that is 0.17 eV wider.", "A non-collinear magnetic order, of which none was calculated, is likely to be lower.", "In its magnetic order, a distortion shifts atoms by up to 0.02 Å, which is averaged out in the structure that is given.", "The band gap is direct, at the zone-boundary point k = (0, 0, 1.5). Both edges of the gap belong to the minority spin. The conduction bands are as low at Γ, to within 0.01 eV. Here k is in the reciprocal axes of the conventional cell.", "Without a U, the gap in r²SCAN of a compound with moments on an open d shell can be several times too narrow."]}, "run_times": {"relaxation_and_ground_state": ["r²SCAN single point, 4 runs (18 atoms): from 9 s (50 k-points, light settings) to 17 s (50 k-points, spin-polarised) on 4 vCPUs (AMD EPYC), summing to 55 s.", "r²SCAN single point, 8 runs (spin-polarised): from 6 s (18 atoms, 50 k-points, light settings) to 1.8 min (36 atoms, 100 k-points) on 16 vCPUs (AMD EPYC), summing to 4.0 min.", "r²SCAN relaxation, 3 runs (spin-polarised): from 16 s (18 atoms, 50 k-points, 7 steps) to 46 s (36 atoms, 18 k-points, 6 steps) on 16 vCPUs (AMD EPYC), summing to 78 s.", "r²SCAN single point with band energies, 3 runs (18 atoms, 200 k-points, spin-polarised): from 23 s (bands at 22 k-points) to 31 s (bands at 76 k-points) on 16 vCPUs (AMD EPYC), summing to 79 s.", "Together these used 1.8 vCPU-hours."]}}